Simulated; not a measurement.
{"formula": "Ru2MnGe", "space_group": "Fm-3m", "property": "the formation energy and the cohesive energy", "method": {"name": "the RPA on formation and cohesion, starting from the crystal as relaxed in r²SCAN", "program": "VASP 6.6.1", "as_run": ["VASP calculated the energy by the RPA, with exact exchange, on r²SCAN's orbitals, for the structure that r²SCAN relaxed, and moved no atom."], "by_quantity": ["formation energy: RPA; from α-Mn", "cohesive energy: RPA"], "in_general": "Exact exchange plus correlation in the random-phase approximation (RPA), on r²SCAN's orbitals, for the relaxed crystal, its elements and most free atoms, without vibrations. It takes metals and magnets. In our tests it missed 41 measured formation enthalpies by 0.05 eV per atom on average, and r²SCAN by 0.07. Twelve light insulators' cohesive energies were 0.1 to 0.4 eV per atom below the measurements in Goldzak et al. (2022). VASP gives the exchange and correlation energies. In a second check, our DFT code repeats them for the crystal and most elements, but no free atom. Our own scripts combine and extrapolate runs with several cutoffs, k-meshes, boxes and frozen cores.", "caveats": ["In our two tests on magnetic alloys the RPA was no surer than r²SCAN: both came within 0.02 eV per atom of CoPt's measured formation enthalpy, and bound FePt about 0.1 too strongly.", "The error is judged from the changes with the k-mesh and from tests against a second program. The cohesive energy's error also has an allowance for the free atoms, which is largest, and partly a guess, for an open d shell. Both errors leave out the RPA's own error.", "The RPA's orbitals, r²SCAN's and not PBEsol's, were chosen here partly because they matched measured energies and volumes slightly better, in tests that may have included this crystal."]}, "notes": ["VASP calculated the energy by the RPA, with exact exchange, on r²SCAN's orbitals, for the structure that r²SCAN relaxed, and moved no atom.", "In our two tests on magnetic alloys the RPA was no surer than r²SCAN: both came within 0.02 eV per atom of CoPt's measured formation enthalpy, and bound FePt about 0.1 too strongly.", "Each code has its own such shift, which cancels in a formation energy as far as the atoms keep their elements' moments.", "The exact exchange has a correction for the frozen outer core of Ge, from separate runs with and without those shells in the valence.", "The error is judged from the changes with the k-mesh and from tests against a second program. The cohesive energy's error also has an allowance for the free atoms, which is largest, and partly a guess, for an open d shell. Both errors leave out the RPA's own error. The calculations went as far as 64 k-points for Ru₂MnGe, with reduced cutoffs on the finest mesh."], "structure": {"cell": {"a": 5.971}, "sites": [["Ru", "8c", 0.25, 0.25, 0.25], ["Mn", "4a", 0, 0, 0], ["Ge", "4b", 0.5, 0.5, 0.5]], "relaxed_in": "r²SCAN", "starting_structure": "a calculated one from the Materials Cloud three-dimensional crystals database, as copied in the data set Massive Atomic Diversity"}, "values": {"formation_energy_by_the_RPA_in_eV_per_atom": "-0.31 (from α-Mn)", "cohesive_energy_by_the_RPA_in_eV_per_atom": 5.18}, "notes_on_the_results": {"notes": ["Formation energy by the RPA: −0.31 ± 0.04 eV per atom, from hcp Ru (space group P6_3/mmc), α-Mn (space group I-43m) and Ge (space group Fd-3m), whose energies were found beforehand. That form of Mn is over our size limit for this set-up of the RPA, so its energy is taken as that of antiferromagnetic γ-Mn (space group I4/mmm), less the 64 meV per atom by which PBE puts that above it. r²SCAN makes the moments of metallic Mn too large, so the magnetic part of its energy is the RPA's on PBEsol's orbitals, which in VASP lowers the metal's energy by 0.03 eV for each Mn atom. Solid Ru and Ge are as r²SCAN+rVV10 relaxed them, and Mn as PBE did.", "r²SCAN itself gives a formation energy of −0.352 eV per atom, from antiferromagnetic δ-Mn (space group Im-3m, lower in r²SCAN than its usual form). From the RPA's forms of the elements it would give about −0.38.", "Cohesive energy by the RPA: 5.18 ± 0.14 eV per atom, from free atoms, without zero-point motion. For comparison, it gives 6.6 ± 0.3 for hcp Ru, 2.46 for α-Mn and 3.87 for Ge, in eV per atom.", "r²SCAN itself gives a cohesive energy of 5.28 eV per atom.", "Ru₂MnGe was run with spin, in the magnetic order that it was relaxed in, and r²SCAN's orbitals give it up to 3.3 μB on an atom.", "The energy of Ru₂MnGe is lowered by an estimated 0.01 eV per atom, in step with its pure elements' when their magnetism is taken from PBEsol's orbitals, which give truer moments."], "on_the_method": {"uncertainty_of_the_calculation": {"formation energy": "0.04 eV per atom", "cohesive energy": "0.14 eV per atom"}}}, "run_times": {"this_calculation": ["Choice of k-meshes: 1 s on 4 vCPUs (AMD EPYC).", "VASP, r²SCAN ground state, 2 runs (8 atoms, spin-polarised): 40 s (2×2×2 k-mesh) and 87 min (18×18×18 k-mesh) on 16 vCPUs.", "VASP, RPA@r²SCAN total energy with its ground state (8 atoms, 2×2×2 k-mesh, 460 eV cutoff, all bands, 307 eV response cutoff, spin-polarised): 32 min on 32 vCPUs (AMD EPYC).", "VASP, EXX@r²SCAN energy with its ground state, 2 runs (8 atoms, 3×3×3 k-mesh, spin-polarised): 4.6 to 5.4 min each on 16 vCPUs (AMD EPYC).", "VASP, RPA@r²SCAN total energy at reduced cutoffs with its ground state (8 atoms, 2×2×2 k-mesh, 380 eV cutoff, bands to 220 eV, 150 eV response cutoff, spin-polarised): 4.9 min on 16 vCPUs (Intel Xeon).", "VASP, RPA@r²SCAN total energy at reduced cutoffs with its ground state, 2 runs (8 atoms, 380 eV cutoff, bands to 220 eV, 150 eV response cutoff, spin-polarised): 11 min (3×3×3 k-mesh) and 68 min (4×4×4 k-mesh) on 32 vCPUs.", "Together these used 87 vCPU-hours."]}}